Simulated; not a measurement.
{"formula": "BaAg4Cu3F12", "space_group": "Im-3", "property": "electric field gradients and quadrupole couplings", "method": {"name": "r²SCAN+U (U = 3 eV on Cu)", "program": "dft", "known_error": "In our tests on 74 crystals, none a known magnet or with a U, 83 quadrupole couplings lay typically 10% from the measured ones, but small ones can be far off, and in four salts with nearly degenerate d orbitals Fe's Mössbauer splittings were mostly 1.6 to 3 times too large."}, "notes": ["The gradients are for atoms at rest. Vzz is the tensor's principal value of largest size. A coupling is the size of eQVzz/h, for the isotope's tabulated quadrupole moment Q (Stone, IAEA, INDC(NDS)-0833, 2021).", "The gradients are those of the magnetic state, whose order, uneven filling of the orbitals or slight distortion can give a site a gradient or an asymmetry that the structure's symmetry forbids. Where it makes a site's atoms differ, the largest is given. An NQR line leaves out the hyperfine field of that order, which would split it.", "The remaining notes are on the crystal's structure and ground state.", "In our tests on five chlorides and bromides, the gap in r²SCAN with a U was up to 1.5 eV too narrow. We have tested no fluoride, whose gap may be several eV too narrow.", "r²SCAN+U can choose the wrong magnetic order, or give one to a crystal that really has none.", "Where Cu is beyond divalent, the gap and the moments can be false: r²SCAN with a U gave both to LaCuO₃, whose films are paramagnetic metals (Wang et al., arXiv:2504.07369, 2025)."], "caution": "The crystal's structure or ground state is in some doubt; see the notes after the results.", "structure": {"cell": {"a": 8.427}, "sites": [["Ag", "8c", 0.25, 0.25, 0.25], ["Ba", "2a", 0, 0, 0], ["Cu", "6b", 0, 0.5, 0.5], ["F", "24g", 0, 0.1497, 0.332]], "relaxed_in": "r²SCAN+U (U = 3 eV on Cu)", "starting_structure": "a calculated one from the Alexandria database"}, "values": {"sites": {"Ag": {"Vzz_1e21_V_per_m2": 4.92, "asymmetry": 0.0}, "Ba": {"Vzz_1e21_V_per_m2": 0.0}, "Cu": {"Vzz_1e21_V_per_m2": -12.7, "asymmetry": 0.22, "Vzz_axis": "along ⟨100⟩", "isotope": "63Cu", "quadrupole_coupling_size_MHz": 67.8, "highest_NQR_line_MHz": 34.2}, "F": {"Vzz_1e21_V_per_m2": 7.72, "asymmetry": 0.8}}}, "ground_state": {"method": "r²SCAN+U", "program": "dft", "energy_above_hull_meV_per_atom": 102, "magnetic_order": "ferromagnetic", "kind_of_order_is_decided_in_this_method": false}, "notes_on_the_results": {"notes": ["By Löwdin's projections, Cu's d orbitals hold 9.20 electrons, and dxy + dx²−y² − (dxz + dyz)/2 − dz² is −0.70, with z along the axis of Vzz. These counts move charge from anions to cations, so they compare only between sites with like neighbours, and to about 0.03 electron. A positive imbalance makes Vzz more positive, but uneven p orbitals, which aren't counted, often outweigh it.", "The remaining notes are on the crystal's structure and ground state.", "The magnetic order is undecided, since the lowest states are too close to rank with confidence.", "The gap depends on the order: in r²SCAN+U and on the same k-points, another state, with opposed spins and no net moment, has a gap that is 0.09 eV wider.", "The electrons with a U may settle in several states, and this is the lowest that a search found in this cell."]}, "run_times": {"this_property": ["r²SCAN+U single point with electric field gradients (20 atoms, 6×6×6 k-mesh, spin-polarised): 25 s on 16 vCPUs (AMD EPYC).", "r²SCAN+U single point (20 atoms, 6×6×6 k-mesh, spin-polarised): 24 s on 16 vCPUs (AMD EPYC).", "Together these used 13 vCPU-minutes."]}}